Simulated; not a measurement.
{"material": "amorphous SiO₂/largely crystalline HfO₂ with an oxide layer of 50% Sr and 50% Zr", "family": "dipole layers between amorphous silica and largely crystalline hafnia", "design": {"dopant": "Zr", "codopant": "Sr", "share": 50}, "added_cations_1e14_per_cm2": {"Sr": 3.63, "Zr": 3.63}, "method": "Learned potentials made this structure. NEP89 quenched the two films, and PET-MAD relaxed them, and then, with every mass set to 25 u, melted the middle of the stack at 5000 K, held it at 3200 K for 4.5 ps, cooled it to 1400 K in 9 ps and then to 100 K, and relaxed it. r²SCAN at 500 eV (PAW, Γ point, dipole correction) then relaxed it for up to 12 steps, towards 0.12 eV/Å. Atoms tagged 0 stayed where the potentials put them, and those tagged 2 moved as one body. The undoped stacks' and crystalline oxides' values were calculated beforehand in the DFT code, with the same PAW files. A threshold shift is the vacuum step of a blank, which is the same stack with a layer of HfO₂, less this stack's.", "check_against_measurements": "This method missed its check: for six elements, differences between mean shifts were 0.32 V off, where 0.25 was allowed and predicting no change gives 0.44. That supports a large change's direction, and not its size. The other quantities are unchecked. Measured with Sr alone, in other stacks: the most negative of five caps of unknown dose (Kirsch et al., Applied Physics Letters, 2008), whose shifts were 0.25 to 0.6 V in size (Sivasubramani et al., VLSI Symposium 2007). No measured shift was compared for Zr.", "limits": "There is no silicon channel, gate metal or fixed charge, and the layer was put at the interface by hand. The potentials have no explicit long-range electrostatics. PET-MAD's energies favour large dipoles more than r²SCAN's do, so it probably exaggerates differences between layers. The slab's free faces can set its gap. The melt's height is fixed by an assumed volume for each oxide, which the added thickness mostly repeats.", "note": "This is one small glass. Its step scatters from glass to glass by 0.6 to 1.2 V, depending on the layer, so only the mean of many is a prediction. A state's shares are as the DFT code divides it among the atoms, and another division would give other shares.", "zero_of_the_shifts": "The blank only adds HfO₂ to HfO₂, which should shift nothing, yet its vacuum step lies 0.26 ± 0.05 V from that of the stack with no layer, for an unknown cause. So the zero of these shifts is unsure by about that much, and those from the blank were mostly more negative than the measured ones.", "threshold_shift_of_all_cells_V": {"mean": -0.602, "standard_error": 0.078, "cells": 128, "mean_from_the_stack_with_no_layer": -0.338}, "r2SCAN": {"vacuum_step_hafnia_less_silica_eV": -1.675, "slab_gap_eV": 4.006, "highest_filled_state_shares": {"Si": 0.02, "O": 0.94, "Hf": 0.01, "Sr": 0.01, "Zr": 0.0}, "lowest_empty_state_shares": {"Si": 0.0, "O": 0.39, "Hf": 0.6, "Sr": 0.0, "Zr": 0.0}, "threshold_shift_V": -0.109, "largest_force_left_eV_per_angstrom": 0.439, "dopants": {"Sr": {"effective_coordination_number": 5.79, "oxygen_bond_angstrom": 2.577, "share_of_its_oxygens_on_Si": 0.43, "share_of_its_oxygens_on_Hf": 0.57}, "Zr": {"effective_coordination_number": 5.0, "oxygen_bond_angstrom": 2.07, "share_of_its_oxygens_on_Si": 0.47, "share_of_its_oxygens_on_Hf": 0.47}}, "Si_O_Si_bridges": 41, "oxygens_on_one_Si": 14, "O_O_bonds": 0}, "structure_from_the_learned_potentials": {"cell_angstrom": [10.5, 10.5, 29.0], "elements": "Si Si Si O O Si O Si O O O O O Si O Si O Si O O O Si O O Si O O O O O Si Si Si O Si Si O Si O O O O Si O Si O O O O O Si Si O O O Si Si O O O Si O O Si O O O O O O O O O O Hf O Hf Hf Hf O O Hf O O O O O O Hf Hf O Hf Hf O O Hf Hf O O Hf Hf Hf O O O Hf O Hf O Hf Hf O O O O O Hf O O Hf O O O O O O O O O O Hf O O O O O Hf O O Hf O O O Hf O O Sr O O Zr O O Zr Sr O Sr Zr O O O O Sr Zr O", "tags": "01111111100001010101110111110010001100111110011111000000000100001001011121112222112112211221212212122121211122121112112211112121121122212122222111111111111111111111", "positions_angstrom": [[6.223, 4.49, 6.513], [5.896, 4.177, 9.613], [8.409, 2.69, 10.64], [10.024, 2.492, 14.526], [8.769, 7.509, 13.059], [1.328, 5.808, 10.571], [0.978, 5.07, 9.173], [10.2, 7.415, 12.276], [10.462, 6.012, 11.429], [4.187, 0.811, 5.862], [7.568, 8.087, 5.964], [6.368, 3.982, 8.041], [7.666, 4.291, 5.765], [6.251, 8.351, 16.037], [9.73, 7.758, 7.445], [2.169, 0.889, 11.966], [4.166, 2.169, 8.056], [5.687, 0.179, 11.624], [9.373, 4.705, 7.699], [7.156, 3.712, 10.54], [3.341, 0.695, 13.022], [9.766, 1.488, 13.245], [4.89, 8.663, 6.317], [0.682, 1.039, 12.639], [8.27, 10.298, 15.284], [7.449, 7.05, 10.694], [5.117, 7.883, 10.893], [6.943, 10.002, 10.77], [3.679, 10.112, 8.156], [10.27, 10.38, 7.173], [7.436, 0.059, 9.313], [9.988, 9.17, 8.186], [6.169, 7.696, 6.773], [6.127, 0.39, 8.338], [6.079, 7.162, 9.826], [3.322, 3.546, 11.392], [9.416, 6.224, 5.415], [9.2, 7.764, 5.91], [8.83, 2.191, 12.133], [2.473, 4.925, 11.281], [5.464, 5.712, 9.558], [10.305, 8.617, 11.132], [1.23, 8.779, 10.371], [8.571, 9.499, 8.864], [10.389, 3.931, 8.712], [5.474, 9.506, 12.72], [8.149, 1.47, 9.614], [9.737, 3.4, 10.06], [2.007, 7.334, 10.485], [6.952, 9.397, 14.965], [9.216, 4.729, 6.069], [3.746, 9.859, 6.536], [6.428, 7.874, 8.396], [5.076, 3.48, 5.907], [2.205, 9.547, 5.995], [0.645, 10.102, 5.839], [0.906, 2.618, 6.17], [0.977, 9.071, 8.807], [0.717, 1.18, 5.367], [4.593, 3.51, 10.365], [3.995, 2.358, 6.436], [5.842, 6.102, 6.474], [2.51, 2.918, 6.044], [4.596, 0.791, 8.819], [4.612, 0.624, 10.431], [0.59, 2.769, 7.79], [10.373, 3.712, 5.493], [2.099, 9.942, 11.108], [10.183, 8.895, 5.144], [9.048, 0.154, 13.912], [6.135, 1.475, 12.421], [3.676, 3.513, 12.988], [9.816, 4.856, 22.034], [4.715, 8.038, 15.607], [4.53, 4.97, 18.526], [2.961, 1.055, 18.2], [1.067, 0.721, 22.327], [6.316, 8.629, 23.424], [2.812, 3.383, 23.426], [6.316, 10.103, 22.034], [4.516, 3.512, 20.007], [7.856, 5.122, 18.328], [6.315, 2.131, 21.841], [0.258, 3.51, 17.16], [4.051, 1.884, 15.57], [4.564, 2.086, 23.799], [1.066, 2.091, 23.799], [2.846, 6.377, 18.359], [6.299, 2.451, 19.731], [9.815, 3.385, 23.426], [2.817, 10.106, 22.04], [7.983, 10.472, 18.184], [6.312, 3.382, 23.425], [4.686, 8.867, 19.933], [1.066, 7.339, 23.799], [9.819, 8.634, 23.428], [1.123, 5.043, 18.238], [2.816, 2.133, 21.84], [8.196, 8.761, 19.336], [4.565, 0.719, 22.325], [4.563, 5.968, 22.319], [9.16, 2.771, 16.287], [6.319, 7.38, 21.837], [8.01, 6.295, 20.194], [8.061, 2.086, 23.797], [9.934, 2.228, 19.77], [9.09, 9.511, 16.487], [2.743, 2.385, 19.688], [8.066, 7.336, 23.792], [1.065, 5.972, 22.323], [6.331, 7.671, 19.757], [1.062, 4.533, 23.852], [4.578, 6.291, 20.199], [1.07, 6.249, 20.175], [8.182, 4.467, 16.439], [4.564, 4.527, 23.847], [9.86, 7.476, 19.761], [6.217, 6.362, 18.285], [9.822, 2.135, 21.842], [2.816, 8.632, 23.426], [9.755, 6.15, 18.205], [3.215, 8.822, 17.948], [4.582, 1.018, 20.201], [6.197, 3.843, 18.206], [8.064, 4.529, 23.848], [6.249, 9.112, 17.535], [9.818, 10.106, 22.039], [6.267, 1.041, 18.285], [8.087, 0.966, 20.126], [6.315, 4.853, 22.034], [2.769, 7.787, 19.762], [0.943, 3.557, 19.757], [4.567, 7.334, 23.792], [2.814, 7.383, 21.839], [9.826, 7.385, 21.84], [1.504, 5.792, 16.33], [8.064, 5.968, 22.321], [1.06, 1.033, 20.199], [2.812, 4.855, 22.037], [8.065, 0.718, 22.326], [4.568, 9.776, 23.851], [8.064, 9.778, 23.851], [1.068, 9.781, 23.856], [2.98, 7.31, 16.481], [9.573, 1.288, 17.968], [0.903, 7.553, 13.325], [2.401, 3.57, 15.544], [6.171, 3.689, 14.474], [7.185, 7.019, 15.938], [5.988, 5.479, 15.103], [7.842, 1.15, 16.086], [1.618, 8.482, 15.847], [4.9, 2.175, 13.903], [10.081, 7.23, 15.378], [8.294, 3.528, 19.51], [3.362, 8.311, 12.783], [4.532, 10.364, 18.473], [0.912, 8.672, 19.385], [2.381, 2.237, 11.058], [2.854, 3.83, 18.118], [4.356, 5.405, 16.322], [1.112, 10.179, 17.432], [6.788, 7.899, 12.362], [5.777, 6.56, 13.442]]}, "structure_after_r2SCAN": {"cell_angstrom": [10.5, 10.5, 29.0], "elements": "Si Si Si O O Si O Si O O O O O Si O Si O Si O O O Si O O Si O O O O O Si Si Si O Si Si O Si O O O O Si O Si O O O O O Si Si O O O Si Si O O O Si O O Si O O O O O O O O O O Hf O Hf Hf Hf O O Hf O O O O O O Hf Hf O Hf Hf O O Hf Hf O O Hf Hf Hf O O O Hf O Hf O Hf Hf O O O O O Hf O O Hf O O O O O O O O O O Hf O O O O O Hf O O Hf O O O Hf O O Sr O O Zr O O Zr Sr O Sr Zr O O O O Sr Zr O", "tags": "01111111100001010101110111110010001100111110011111000000000100001001011121112222112112211221212212122121211122121112112211112121121122212122222111111111111111111111", "positions_angstrom": [[6.223, 4.49, 6.513], [5.863, 4.182, 9.593], [8.39, 2.749, 10.612], [10.025, 2.838, 14.456], [8.79, 7.626, 12.982], [1.332, 5.828, 10.537], [0.985, 5.073, 9.155], [10.244, 7.455, 12.247], [10.485, 6.035, 11.424], [4.187, 0.811, 5.862], [7.568, 8.087, 5.964], [6.368, 3.982, 8.041], [7.666, 4.291, 5.765], [5.983, 9.001, 15.91], [9.73, 7.758, 7.445], [2.12, 0.948, 11.952], [4.166, 2.169, 8.056], [5.667, 0.232, 11.639], [9.373, 4.705, 7.699], [7.128, 3.749, 10.523], [3.253, 0.809, 13.069], [9.783, 1.754, 13.233], [4.89, 8.663, 6.317], [0.644, 1.216, 12.594], [8.061, 10.904, 15.182], [7.462, 7.02, 10.668], [5.155, 7.912, 10.819], [6.968, 10.086, 10.811], [3.679, 10.112, 8.156], [10.27, 10.38, 7.173], [7.447, 0.082, 9.31], [9.988, 9.17, 8.186], [6.169, 7.696, 6.773], [6.127, 0.39, 8.338], [6.103, 7.132, 9.791], [3.286, 3.542, 11.356], [9.416, 6.224, 5.415], [9.2, 7.764, 5.91], [8.76, 2.357, 12.14], [2.497, 4.965, 11.245], [5.416, 5.711, 9.55], [10.303, 8.637, 11.088], [1.236, 8.816, 10.367], [8.571, 9.499, 8.864], [10.389, 3.931, 8.712], [5.394, 9.52, 12.654], [8.151, 1.504, 9.613], [9.74, 3.427, 10.063], [2.014, 7.358, 10.45], [6.823, 9.927, 14.822], [9.216, 4.729, 6.069], [3.746, 9.859, 6.536], [6.428, 7.874, 8.396], [5.076, 3.48, 5.907], [2.205, 9.547, 5.995], [0.645, 10.102, 5.839], [0.906, 2.618, 6.17], [0.977, 9.071, 8.807], [0.717, 1.18, 5.367], [4.579, 3.509, 10.362], [3.995, 2.358, 6.436], [5.842, 6.102, 6.474], [2.51, 2.918, 6.044], [4.596, 0.791, 8.819], [4.618, 0.663, 10.434], [0.59, 2.769, 7.79], [10.373, 3.712, 5.493], [2.077, 9.984, 11.134], [10.183, 8.895, 5.144], [9.071, 0.444, 13.92], [6.02, 1.523, 12.527], [3.552, 3.472, 12.959], [9.44, 6.037, 21.64], [4.466, 8.78, 15.392], [4.166, 6.1, 18.257], [2.469, 2.264, 17.718], [0.691, 1.902, 21.933], [5.94, 9.81, 23.03], [2.436, 4.564, 23.032], [5.94, 11.284, 21.64], [4.238, 4.68, 19.68], [7.489, 6.298, 17.892], [5.939, 3.312, 21.447], [-0.177, 4.474, 17.0], [4.102, 1.643, 15.791], [4.188, 3.267, 23.405], [0.69, 3.272, 23.405], [2.479, 7.475, 18.003], [5.946, 3.551, 19.304], [9.439, 4.566, 23.032], [2.441, 11.287, 21.646], [7.612, 11.472, 17.966], [5.936, 4.563, 23.032], [4.288, 10.053, 19.476], [0.69, 8.52, 23.406], [9.443, 9.815, 23.034], [0.768, 6.097, 17.95], [2.44, 3.314, 21.446], [7.805, 9.893, 19.216], [4.189, 1.9, 21.932], [4.187, 7.149, 21.925], [8.922, 3.532, 15.995], [5.943, 8.561, 21.443], [7.697, 7.372, 19.764], [7.685, 3.268, 23.403], [9.592, 3.409, 19.365], [8.785, 10.301, 16.52], [2.403, 3.452, 19.344], [7.69, 8.518, 23.399], [0.689, 7.154, 21.929], [5.911, 8.886, 19.392], [0.686, 5.714, 23.458], [4.118, 7.497, 19.865], [0.661, 7.366, 19.79], [7.823, 5.189, 15.981], [4.188, 5.709, 23.453], [9.506, 8.584, 19.365], [5.785, 7.431, 18.085], [9.446, 3.317, 21.448], [2.44, 9.813, 23.032], [9.413, 7.229, 17.76], [2.838, 9.904, 17.482], [4.166, 2.195, 19.712], [5.822, 4.961, 17.714], [7.688, 5.71, 23.454], [5.982, 9.977, 17.292], [9.442, 11.287, 21.645], [5.954, 2.098, 17.898], [7.716, 2.133, 19.777], [5.939, 6.034, 21.64], [2.47, 8.966, 19.358], [0.605, 4.702, 19.506], [4.191, 8.516, 23.398], [2.438, 8.564, 21.445], [9.45, 8.566, 21.446], [1.252, 6.636, 16.03], [7.688, 7.149, 21.927], [0.693, 2.175, 19.816], [2.436, 6.037, 21.643], [7.689, 1.899, 21.932], [4.192, 10.957, 23.457], [7.688, 10.959, 23.458], [0.692, 10.963, 23.462], [2.586, 8.285, 16.099], [9.195, 2.266, 17.644], [0.96, 7.631, 13.267], [2.532, 4.254, 15.542], [5.441, 3.9, 14.686], [6.904, 7.625, 15.974], [5.829, 5.73, 15.155], [7.578, 1.873, 15.677], [1.155, 9.374, 15.526], [4.716, 2.109, 13.951], [9.779, 7.947, 15.234], [7.922, 4.649, 19.048], [3.465, 8.058, 12.576], [4.093, 11.553, 17.749], [0.558, 9.788, 19.007], [2.37, 2.235, 10.962], [2.5, 4.91, 17.866], [4.074, 6.168, 16.045], [0.727, 11.182, 16.992], [6.824, 7.996, 12.276], [5.791, 6.729, 13.414]]}, "run_times": ["melt and quench of 2 cells with the learned potential PET-MAD, 64 runs (164 atoms): 3,184 to 4,962 s each on 4 vCPUs (AMD EPYC, Intel Xeon).", "r²SCAN relaxation, 128 runs (164 atoms): 120 to 1,260 s each on 16 vCPUs (AMD EPYC, Intel Xeon).", "HSE06 single point, 4 runs (164 atoms): 461 to 1,024 s each on 16 vCPUs (AMD EPYC, Intel Xeon)."]}